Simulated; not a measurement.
{"formula": "Ni5Rh2Pt2", "space_group": "C2/m", "property": "Bader charges", "method": {"name": "r²SCAN, with Bader's analysis of the density", "program": "our DFT code", "known_error": "In our tests on over 100 crystals, our DFT code's and VASP's mean charges of an element differed by 0.01 e in the median, and by about 0.3 e at most, in perchlorates, where our DFT code's match a calculation with all the electrons."}, "notes": ["Sites are numbered by element in the order of the structure's list, and are given only where an element's atoms differ by 0.05 e or more.", "A Bader charge is not an oxidation state: in a salt it's usually smaller, and in an alloy it also counts how the atoms share the space.", "Our own script averages the atoms' charges, and gives any maximum of the density on a bond between two like atoms of a non-metal or metalloid to those atoms.", "Electrons between the atoms, as in an electride, count as an atom's unless the density has a maximum there.", "The values leave out spin–orbit coupling.", "The remaining notes are on the crystal's structure and ground state.", "The magnetic orders were compared without spin–orbit coupling, which is strong on Rh, and can change which is lowest.", "r²SCAN can give a metal moments that are too large, or that the real one lacks, and can choose the wrong order."], "structure": {"cell": {"a": 10.956, "b": 3.731, "c": 5.815, "beta": 108.29}, "sites": [["Ni", "2a", 0, 0, 0], ["Ni", "4i", 0.222, 0, 0.3238], ["Ni", "4i", 0.3327, 0, 0.0035], ["Rh", "4i", 0.1201, 0, 0.6781], ["Pt", "4i", 0.4389, 0, 0.6745]], "relaxed_in": "r²SCAN", "starting_structure": "a calculated one from the Alexandria database"}, "values": {"mean_charges_e": {"Ni": 0.24, "Rh": -0.08, "Pt": -0.52}, "charges_of_unlike_sites_e": {"Ni1": 0.27, "Ni2": 0.25, "Ni3": 0.21}, "mean_basin_volumes_Å3": {"Ni": 10.4, "Rh": 14.1, "Pt": 16.4}}, "ground_state": {"method": "r²SCAN", "program": "our DFT code", "energy_above_hull_meV_per_atom": 29, "magnetic_order": "ferromagnetic"}, "run_times": {"this_property": ["Our DFT code, r²SCAN single point with Bader charges (9 atoms, 784 k-points, spin-polarised): 82 s on 16 vCPUs (AMD EPYC)."]}}